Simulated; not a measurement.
{"formula": "Mg4NiPd3", "space_group": "R-3m", "property": "relaxed structure and formation energy", "method": {"name": "r²SCAN", "program": "dft", "known_error": "On alloys and other crystals with few anions or none in our tests, it missed measured formation enthalpies by 0.05 eV per atom and volumes by 1.5% on average. Its competing phases and elements may have used any of our builds. Put on one zero, their energies agreed within 0.13 meV per atom in nine of ten, but about one magnetic run in fifty ended in another state."}, "notes": ["A learned potential took the relaxation's first steps, and DFT finished it. No distortion of lower symmetry was looked for, except any that an order of spins or orbitals brings, so the crystal may be unstable against one.", "The hull is built from a list of measured and predicted phases of these elements, in the same method. Most of those were relaxed by a learned potential and then loosely by DFT, which in a few left the potential's cell as it was.", "In our tests the cohesive energies of 22 transition metals missed by 0.4 eV per atom on average, and a compound carries its elements' errors in proportion.", "The states at the Fermi level are averaged over about 0.1 eV.", "A label such as Mg1 counts that element's sites, in the structure's order.", "The formation energy is relative to hcp Mg, ferromagnetic fcc Ni and fcc Pd (ferromagnetic in r²SCAN, unlike the real metal; the moments lower that metal by about 10 meV per Pd atom).", "Our list of phases has no other structure of this formula, so none was compared."], "caution": "Some of these results are doubtful; see the notes after them.", "values": {"formation_energy_eV_per_atom": -0.549, "energy_above_hull_meV_per_atom": 30, "cohesive_energy_eV_per_atom": 3.52, "band_gap_eV": 0.0, "states_at_fermi_level_per_eV_per_atom": 0.48, "unenhanced_sommerfeld_coefficient_mJ_per_K2_per_mol_of_atoms": 1.12, "density_g_per_cm3": 6.48, "volume_Å3_per_atom": 15.23, "magnetic_order": "none", "dimensions_of_bonding": 3, "is_polar": false, "nearest_neighbours_Å": {"Mg–Pd": 2.66, "Mg–Ni": 2.67}, "neighbours": {"Mg1": "1 Ni at 2.67 Å, 7 Pd (3 at 2.70, 3 at 2.72 and 1 at 2.76 Å) and 6 Mg (3 at 3.12 and 3 at 3.16 Å)", "Mg2": "5 Pd (1 at 2.66, 3 at 2.71 and 1 at 2.74 Å), 3 Ni at 2.69 Å and 6 Mg (3 at 3.09 and 3 at 3.12 Å)", "Ni": "8 Mg (2 at 2.67 and 6 at 2.69 Å) and 6 Pd at 3.11 Å", "Pd1": "8 Mg (6 at 2.72 and 2 at 2.74 Å) and 6 Pd at 3.13 Å", "Pd2": "8 Mg at 2.66 to 2.76 Å, 3 Ni at 3.11 Å and 3 Pd at 3.13 Å"}, "lowest_mixture_of_other_formulas": [{"formula": "MgPd", "space_group": "Pm-3m", "share_of_atoms": 0.625, "formation_energy_eV_per_atom": -0.717, "structure_is_from": "the Materials Project"}, {"formula": "MgNi2", "space_group": "P6_3/mmc", "share_of_atoms": 0.188, "formation_energy_eV_per_atom": -0.167, "structure_is_from": "the Materials Project"}, {"formula": "Mg2Pd", "space_group": "Fd-3m", "share_of_atoms": 0.188, "formation_energy_eV_per_atom": -0.528, "structure_is_from": "the Materials Project"}], "energy_above_that_mixture_meV_per_atom": 30}, "structure": {"cell": {"a": 4.415, "c": 21.653}, "sites": [["Mg", "6c", 0, 0, 0.1234], ["Mg", "6c", 0, 0, 0.3736], ["Ni", "3a", 0, 0, 0], ["Pd", "3b", 0, 0, 0.5], ["Pd", "6c", 0, 0, 0.2507]], "relaxed_in": "r²SCAN", "before_relaxation": {"source": "a calculated one from the Alexandria database", "space_group": "R-3m", "cell": {"a": 4.463, "c": 21.883}, "sites": [["Mg", "6c", 0, 0, 0.1234], ["Mg", "6c", 0, 0, 0.3737], ["Ni", "3a", 0, 0, 0], ["Pd", "3b", 0, 0, 0.5], ["Pd", "6c", 0, 0, 0.2506]]}}, "notes_on_the_results": {"notes": ["In a separate calculation of its elastic constants at 0 K, a strain lowered the structure's energy, so it came out mechanically unstable. These values are for it undistorted.", "No lower state came from starting with parallel or opposed spins."]}, "run_times": {"relaxation_and_ground_state": ["The learned potential PET-OMat, first guess at the structure, which DFT may not use (8 atoms): 11 s on 4 vCPUs (AMD EPYC).", "r²SCAN single point, 7 runs: from 8 s (8 atoms, 256 k-points, light settings) to 20 s (16 atoms, 128 k-points, spin-polarised, light settings) on 4 vCPUs (AMD EPYC), summing to 1.7 min.", "r²SCAN single point, 2 runs (16 atoms, 128 k-points, spin-polarised, light settings): 15 to 18 s each on 16 vCPUs (AMD EPYC).", "r²SCAN relaxation (8 atoms, 338 k-points, 5 steps): 16 s on 4 vCPUs (AMD EPYC).", "r²SCAN relaxation (8 atoms, 864 k-points, 4 steps): 10 s on 16 vCPUs (AMD EPYC).", "r²SCAN single point with band energies (8 atoms, 392 k-points, bands at 180 k-points): 23 s on 4 vCPUs (AMD EPYC).", "Together these used 22 vCPU-minutes."]}}